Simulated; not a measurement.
{"fragment": "(CH3)3CNH2", "formula": "C4H11N", "covered_by": "cod*, 2 in the cell, or 1.3 a nm²", "abbreviations": {"cod": "1,5-cyclooctadiene, C8H12"}, "face": "Ru(0001)", "about": "Part of a network of reactions for the thermal atomic layer deposition of Ru on itself. The slab was cut from the crystal at rev-vdW-DF2's lattice (a = 2.711, c = 4.276 Å), and is 6.4 Å thick, with its lowest 50% of atoms held. In rev-vdW-DF2's tests of this slab with Cl, CO and an adatom, a finer k-mesh than the energies' moved an energy of adsorption by up to 0.01 eV (0.5%), a wider cell (where the site was the same) by 0.01 eV (0.6%), and more held layers by 0.07 eV (3.3%), where the percentages are of those energies' mean size.", "method": "Plane-wave PAW DFT in our DFT code. rev-vdW-DF2 made the structures and vibrations, from starts that learned potentials proposed, and r²SCAN+rVV10, optB88-vdW and RPBE are single points on those structures. optB88-vdW is close kin to rev-vdW-DF2, so their agreement shows little. RPBE has no dispersion, so it binds large fragments too weakly, to the slab and to each other. A star marks what is adsorbed. Energies are electronic, with no zero-point energy unless they say so. PET-MAD ran with D3 dispersion. The slab is Ru100, with its lowest 50 atoms held, in a cell of 1.59 nm² by 25 Å, with a dipole correction. Its k-mesh is 2×2 shifted for structures and 3×3 shifted for energies, which are extrapolated from a Gaussian smearing of 0.2 eV. Each energy had a search for lower electronic states. rev-vdW-DF2's also tested for a magnet, and the other methods have spin only where it found one. In a bond or a structure the slab's atoms are marked (s) and the layer's (l), and z is from the slab's highest atom under the layer alone. Atoms count as bonded within 1.22 times the sum of their covalent radii plus 0.1 Å, and hollows of different stacking aren't told apart. Wavenumbers are with the slab held still, so by the reduced mass the stretch of a bond to one of its atoms is too low, by up to about half where that atom is much the lighter. The layer is held still too, so the stretch of a heavy atom's bond to one of its light atoms can be several times too low. The layer's copies are spectators, and whatever the equation names is added to them. Every structure has that same count, which stay whole on the slab but are arranged anew, and its energy is taken against the layer alone, as its own search arranged it, which needn't be the lowest way. What is added can squeeze the spectators into the rest of a small cell, which can cost more than on a wide face at this coverage. Only a metal atom that is added, bare or in a complex, may bond to spectators, and not if one of its ligands is their like. Any other bond to one counts as another species, and so as another step. Whether such a layer would form, or last at a process's temperature, isn't tested here.", "the_layer_alone_in_rev-vdW-DF2": {"copies_by_their_bonds": {"C to 2 Ru (×4); H to 1 Ru (×4)": 1, "C to 1 Ru (×4); H to 1 Ru (×2)": 1}}, "known_errors": ["Against 9 binding energies of H, O and small molecules on Ru, Rh and Ir, derived from measurements, the mean absolute error was 0.33 eV (29% of the mean size) in rev-vdW-DF2, 0.49 (43%) in r²SCAN+rVV10, 0.33 (29%) in optB88-vdW and 0.29 (25%) in RPBE. In rev-vdW-DF2, all of them were too strong. RPBE's error is mostly that of NH₃ and two alkanes, which it binds too weakly or not at all. In rev-vdW-DF2, 7 differences between them of over 0.2 eV (0.61 on average) were 25% off, and 100% had the right sign. So rev-vdW-DF2 missed our pass mark (0.2 eV and 25%, with differences under 50% off and 85% right in sign). Trends between faces are barely tested. No measured case had a halogen, a precursor or a large ligand, or was on Mo or a compound.", "That check is of clean faces. Among spectators only two values were checked, water's binding among O on Ru and CO's barrier to burning among O on Rh (with 0.44 of a layer, against the measured 0.5), and the mean absolute error was 0.18 eV (20% of the mean size) in rev-vdW-DF2, 0.33 (37%) in r²SCAN+rVV10, 0.18 (21%) in optB88-vdW and 0.27 (30%) in RPBE. These are too few for a pass.", "A lower arrangement may exist. A fragment that is no step's reactant has seldom had such a start.", "Of 161 random states and tops on covered faces, a search twice as long from another seed found one lower by over 0.1 eV for 29 (18%), by 1.12 eV at most, and only a higher one for 25. It found one for 1 of the 2 that had none.", "In 14 random cases with no spin in the narrower cells, VASP's r²SCAN+rVV10 gave the saddles' heights over their two ends within 0.008 eV of this program's on average (1.0% of their mean size), and 0.04 eV at worst."], "search": "The learned potential PET-MAD relaxed 73 starts, and then 32 changes to the lowest. Another learned potential relaxed the lowest again. DFT relaxed 4 of the proposed structures.", "reaction": "(CH3)3CNH2(g) → (CH3)3CNH2*", "its_energy_eV": {"covered": {"rev-vdW-DF2": -1.23, "r²SCAN+rVV10": -1.4, "optB88-vdW": -1.35, "RPBE": 0.03, "range": "1.43 eV, 143% of their mean size (0.17 eV without RPBE)", "signs": "too near zero to tell"}, "clean": {"rev-vdW-DF2": -1.44, "r²SCAN+rVV10": -1.65, "optB88-vdW": -1.48, "RPBE": -0.3}}, "rise_from_the_clean_face_eV": {"rev-vdW-DF2": 0.2, "r²SCAN+rVV10": 0.25, "optB88-vdW": 0.13, "RPBE": 0.33, "range": "0.20 eV, 88% of their mean size (0.12 eV without RPBE)", "signs": "agree"}, "in_rev-vdW-DF2": {"bonded": "N to 1 Ru", "bonded_on_the_clean_face": "N to 1 Ru", "bonds_to_the_slab_Å": {"N14–Ru(s)": [2.25]}, "own_bonds_Å": {"C1–C5": 1.52, "C5–C6": 1.54, "C5–C10": 1.52, "C5–N14": 1.5}, "bader_charge_e": 0.05, "bader_charges_e": {"C1": 0.01, "C5": 0.33, "C6": 0.02, "C10": 0.01, "N14": -0.97}, "work_function_eV": {"the_layer_alone": 3.68, "with_it": 3.27}, "wavenumbers_cm-1": "56 59 64 99 125 183 235 280 289 321 355 399 427 513 568 734 862 907 916 927 986 995 1065 1103 1176 1230 1298 1336 1345 1370 1403 1410 1415 1428 1447 1451 1546 2859 2874 2929 2957 2963 2995 2997 2999 3006 3241 3312", "to_the_nearest_spectators_Å": ["H4–H(l) 2.31", "H2–H(l) 2.38"], "structure_Å": "C1 0.00 0.00 2.88; H2 0.10 -0.61 1.97; H3 -0.02 -0.67 3.75; H4 -0.97 0.53 2.82; C5 1.16 0.98 3.00; C6 1.01 1.83 4.27; H7 0.05 2.37 4.27; H8 1.03 1.19 5.17; H9 1.82 2.56 4.36; C10 2.50 0.26 3.00; H11 3.33 0.97 3.06; H12 2.56 -0.42 3.87; H13 2.63 -0.34 2.08; N14 1.13 1.92 1.82; H15 0.26 2.48 1.87; H16 1.89 2.60 1.93; Ru(s) 1.21 1.58 -0.40; H(l) -3.27 0.49 2.98; H(l) 1.15 -2.67 1.41"}, "notes": ["Some of the clean face's values are from a cell of another width."], "run_times": ["a search for a fragment's layers with the learned potential PET-MAD (260 atoms): 7,534 s on 16 vCPUs (AMD EPYC).", "anneals by molecular dynamics, and relaxations with a learned potential, and not DFT (140 atoms): 61 s on one shared H100.", "relaxations with a learned potential, and not DFT, 2 runs (140 to 156 atoms): 1 s each on one shared H100.", "rev-vdW-DF2 relaxation of a slab in our DFT code, 8 runs (140 to 156 atoms): 224 to 635 s each on 16 vCPUs (AMD EPYC, Intel Xeon).", "rev-vdW-DF2 single point on a slab in our DFT code, with a search for lower electronic states, 3 runs (140 to 156 atoms): 154 to 1,228 s each on 16 vCPUs (AMD EPYC, Intel Xeon).", "a search for a fragment's poses with the learned potential PET-MAD (116 atoms): 797 s on 16 vCPUs (AMD EPYC).", "a search for a fragment's poses among spectators with the learned potential PET-MAD (156 atoms): 935 s on 16 vCPUs (Intel Xeon).", "r²SCAN+rVV10 single point on a slab in our DFT code, with a search for lower electronic states, 2 runs (140 to 156 atoms): 355 to 619 s each on 16 vCPUs (AMD EPYC).", "optB88-vdW single point on a slab in our DFT code, with a search for lower electronic states, 2 runs (140 to 156 atoms): 144 to 165 s each on 16 vCPUs (AMD EPYC).", "RPBE single point on a slab in our DFT code, with a search for lower electronic states, 2 runs (140 to 156 atoms): 104 to 106 s each on 16 vCPUs (AMD EPYC).", "rev-vdW-DF2 force constants of an adsorbate by finite differences in our DFT code, 3 runs (156 atoms): 1,170 to 2,055 s each on 16 vCPUs (AMD EPYC, Intel Xeon)."]}